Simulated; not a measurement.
{"formula": "LiCo(SO4)(OH)", "space_group": "P2_1/c", "property": "altermagnetism and spin splitting", "method": {"name": "r²SCAN+U (U = 2.3 eV on Co)", "program": "dft", "known_error": "Its classing of a given order agreed with a second analysis for all 137 antiferromagnets in our tests, and r²SCAN overstated the largest splitting by 40% in the one metal that we set against photoemission (Yang et al., arXiv:2405.12575)."}, "notes": ["These values belong to the calculated collinear order, which may well not be the real one, and another order would have others.", "A mean splitting is over a k-mesh with points where symmetry allows no splitting, which in our tests made it typically 5% too low, and can hide most of a small one.", "The remaining notes are on the crystal's structure and ground state.", "In our tests on oxides, the gap in r²SCAN with a U missed measured ones by 0.5 eV on average, and was about as often too wide as too narrow.", "r²SCAN+U can choose the wrong magnetic order, or give one to a crystal that really has none."], "caution": "Some of these results are doubtful; see the notes after them.", "structure": {"cell": {"a": 9.639, "b": 5.414, "c": 7.329, "beta": 110.01}, "sites": [["Li", "4e", 0.0814, 0.0649, 0.3184], ["Co", "4e", 0.4448, 0.2355, 0.377], ["H", "4e", 0.3328, 0.4984, 0.0974], ["S", "4e", 0.2102, 0.5608, 0.5128], ["O", "4e", 0.0942, 0.0815, 0.866], ["O", "4e", 0.1617, 0.6828, 0.0168], ["O", "4e", 0.2404, 0.0551, 0.206], ["O", "4e", 0.349, 0.556, 0.4639], ["O", "4e", 0.4323, 0.0681, 0.6305]], "relaxed_in": "r²SCAN+U (U = 2.3 eV on Co)", "starting_structure": "a measured one from the Crystallography Open Database"}, "values": {"is_altermagnet": true, "largest_spin_moment_within_a_sphere_μB": 2.6, "wave_type": "d", "mean_splitting_in_the_top_1_eV_of_filled_states_eV": 0.025, "mean_splitting_in_the_bottom_1_eV_of_empty_states_eV": 0.005, "largest_splitting_in_those_filled_states_eV": 0.138, "is_clearly_below_other_sorts_of_order": false, "best_other_order_less_best_altermagnet_meV_per_magnetic_atom": 0.0}, "ground_state": {"method": "r²SCAN+U", "program": "dft", "energy_above_hull_meV_per_atom": 0, "magnetic_order": "antiferromagnetic"}, "notes_on_the_results": {"notes": ["In the calculated order, spins are parallel out to 3.36 Å, and opposed in all of the Co–Co pairs at 3.64 Å and in all at 3.67 Å. The real crystal's pattern can be another.", "It is an altermagnet, of d-wave type. No translation or inversion takes one spin's atoms to the other's, but a twofold screw rotation does. So the two spins' bands are split, with a sign that changes across two surfaces through Γ. Of the orders that were searched, the best that isn't an altermagnet lies within 0.5 meV per Co of it, which is too close to rank. That compares the best order of each sort on the structure and k-points of the search's rougher runs, and so leaves out what each gains by relaxing. The two oppose about the same shares of the near pairs of spins, so a list of orders by those shares may show them as one. An order that alternates from cell to cell is no altermagnet. For each of the 7 distinct ways to double the cell, the one that is most like this order was also run, with no atom moved from this order's own relaxed structure. The lowest of those, which alternates across the (100) planes, lies within 0.5 meV per Co of it, which is too close to rank. The energy that is given for the best other order counts the lowest of the doubled cells too.", "The splittings leave out spin–orbit coupling, and are between each band and the same band of the other spin at its k-point. The largest splitting found in the top 1 eV of the filled states is 0.14 eV, between −0.90 and −0.76 eV from the valence top, at a point near k = (0.4, 0.23, −0.23). Bands are paired in order of energy, which understates a splitting where they cross. Here k is in the reciprocal axes of the conventional cell."]}, "run_times": {"this_property": ["r²SCAN+U single point, 8 runs (spin-polarised): from 26 s (36 atoms, 64 k-points) to 89 s (72 atoms, 32 k-points) on 16 vCPUs (AMD EPYC), summing to 7.7 min."]}}